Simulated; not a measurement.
{"formula": "SrSiO3", "space_group": "C2/c", "property": "point defect", "of": {"defect": "P on Si's site", "site": ["Si", "4e", 0, 0.8316, 0.25]}, "method": {"name": "DD-RSH-CAM supercell at one k-point, with the atoms held where r²SCAN left them after a search in PBEsol, and corrected for its size", "program": "VASP 6.6.1, with our DFT code for the band gap and the permittivities, and pydefect 0.10.1 for the correction", "known_error": "Seventeen donors' levels were 0.19 eV from measured ones on average, but the six deeper than 0.1 eV were 0.4 off and the worst 1.7."}, "notes": ["Charges from +1 to −1 were calculated, in a supercell of 90 atoms whose images lie 10.9 Å apart. There, at one mean-value k-point, away from Γ, VASP relaxed eleven defect structures with PBEsol, and then, with r²SCAN, the best at each charge that the defect held. A relaxation stops, often at its first step in the second functional, once it is predicted to gain under 4 meV more in the first or 8 meV in the second, and that gain is counted. One that runs out of steps may have up to 50 meV left. The size correction (after Kumagai and Oba) uses a static permittivity of 6.4 to 7.6 by axis. Of two sites it is on the one that is lowest at a charge of +1, by 0.02 eV in PBEsol. Its other charges were started only there, and on another site its levels may differ.", "VASP then ran DD-RSH-CAM on four of the defect's structures and on the perfect cell, with the atoms held. Those are the states that were stable in r²SCAN or might become so, and the hybrid hasn't tested any other charge. The valence-band top is the perfect cell's highest level, moved by r²SCAN's step from its k-point to the true top, and the gap of 8.9 eV is DD-RSH-CAM's by our DFT code. DD-RSH-CAM's share of exact exchange falls from 100% at short range to 38% at long range, which is the inverse of the crystal's electronic permittivity, and is half way between at 0.3 Å.", "Only the nearest neighbours are listed, so longer bonds may be left out.", "In our tests on nine oxides of Zn, Cd or main-group metals, DD-RSH-CAM's gap was always wider than the measured one, by 0.7 eV on average. So this gap may be too wide, and levels may lie nearer one edge or both than is given.", "The remaining notes are on the crystal's structure and ground state.", "The gap in r²SCAN is typically 20 to 30% too narrow, by our tests."], "caution": "Some of these results are doubtful; see the notes after them.", "values": {"host_band_gap_eV": 8.94, "stable_charges": [1, -1], "transition_levels": [{"charges": "+1/-1", "above_valence_band_eV": 6.94, "below_conduction_band_eV": 1.99}]}, "structure": {"cell": {"a": 12.346, "b": 7.152, "c": 10.892, "beta": 111.61}, "sites": [["Sr", "4c", 0.25, 0.25, 0], ["Sr", "8f", 0.0869, 0.2404, 0.4991], ["Si", "4e", 0, 0.8316, 0.25], ["Si", "8f", 0.1239, 0.4579, 0.2463], ["O", "4e", 0, 0.3686, 0.25], ["O", "8f", 0.0472, 0.0654, 0.8892], ["O", "8f", 0.1067, 0.3105, 0.7482], ["O", "8f", 0.127, 0.4079, 0.105], ["O", "8f", 0.2224, 0.4059, 0.3846]], "relaxed_in": "r²SCAN", "starting_structure": "a measured one from the Crystallography Open Database"}, "ground_state": {"method": "r²SCAN", "program": "our DFT code", "energy_above_hull_meV_per_atom": 0, "magnetic_order": "none"}, "notes_on_the_results": {"notes": ["As the Fermi level rises through the gap, the defect's charge goes from +1 to −1. (+1/−1) lies 6.94 eV above the valence-band top and 1.99 eV below the conduction-band bottom. It takes more than one electron at once (negative U), and there the charge 0 lies 0.91 eV higher.", "Counting from the valence-band top, the study from r²SCAN's energies, in HSE06's gap of 6.4 eV, has (+1/−1) at 4.85 eV. That puts (+1/−1) 1.57 eV below HSE06's conduction-band bottom.", "At a charge of +1, it has 4 O at 1.50 to 1.58 Å, where Si had 4 O at 1.59 to 1.67 Å. At a charge of −1, it has 3 O at 1.57 to 1.72 Å, where Si had 4 O at 1.59 to 1.67 Å (of which 1 O is now 3.27 Å away), and lies 1.1 Å off the site.", "At a charge of −1, DD-RSH-CAM leaves a force of 1.1 eV/Å, net of any in the perfect cell, on an atom, so that state might gain up to some tenths of an eV by relaxing."]}, "run_times": {"this_property": ["Our DFT code, r²SCAN DFPT permittivity and Born charges with their ground state (30 atoms, 24 k-points, further k-points of its own for the field's response): 17 s on 16 vCPUs (AMD EPYC).", "Our DFT code, RPA@r²SCAN dielectric matrix at one q-point with its ground state (30 atoms, 3 k-points, 1,865 empty bands, 150 eV screening cutoff): 88 s on 16 vCPUs (AMD EPYC).", "Our DFT code, DD-RSH-CAM single point (30 atoms, 15 k-points): 96 s on 16 vCPUs (AMD EPYC).", "Our DFT code, DD-RSH-CAM's screened stand-in single point with band energies (30 atoms, 15 k-points, bands at 1 k-point): 1.9 min on 16 vCPUs (AMD EPYC).", "Our DFT code, r²SCAN single point (30 atoms, 24 k-points): 13 s on 4 vCPUs (AMD EPYC).", "Our DFT code, HSE06 single point with band energies (30 atoms, 15 k-points, bands at 1 k-point): 87 s on 16 vCPUs (AMD EPYC).", "Our DFT code, r²SCAN single point with band energies (30 atoms, 48 k-points, bands at 4 k-points): 8 s on 16 vCPUs (AMD EPYC).", "Our DFT code, r²SCAN DFPT Γ-point phonons, permittivity and Born charges with their ground state (30 atoms, 24 k-points, further k-points of its own for the field's response): 66 s on 16 vCPUs (AMD EPYC).", "pydefect, finite-size charge corrections, 18 runs: 2 to 3 s each on 4 vCPUs, summing to 39 s.", "Its runs, timed or not, include those on the perfect crystal, and the semilocal search for the defect's structures."]}}